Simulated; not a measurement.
{"formula": "C12H14O2", "space_group": "P-1", "property": "band gap", "method": {"name": "HSE06, without phonons or spin–orbit coupling, but for the values that name the coupling", "program": "dft", "known_error": ""}, "notes": ["HSE06's band edges were sought on its k-mesh, at points where the ground state's bands lie at or near their edges, and where its own levels pointed to a narrower gap. So a place that symmetry doesn't fix is usually taken from those bands, and is only rough.", "Coordinates of k are in the reciprocal axes of the conventional cell."], "structure": {"cell": {"a": 5.523, "b": 7.9, "c": 11.735, "alpha": 102.84, "beta": 101.51, "gamma": 98.99}, "sites": [["C", "2i", 0.0538, 0.0258, 0.3411], ["C", "2i", 0.0576, 0.2705, 0.0735], ["C", "2i", 0.0487, 0.2004, 0.3986], ["C", "2i", 0.1517, 0.7232, 0.6441], ["C", "2i", 0.1444, 0.0728, 0.7549], ["C", "2i", 0.1641, 0.6415, 0.9489], ["C", "2i", 0.3484, 0.8233, 0.7387], ["C", "2i", 0.3523, 0.0007, 0.7956], ["C", "2i", 0.3899, 0.7307, 0.044], ["C", "2i", 0.4288, 0.2336, 0.5507], ["C", "2i", 0.4249, 0.6253, 0.3372], ["C", "2i", 0.4295, 0.9009, 0.1091], ["H", "2i", -0.0321, 0.8063, 0.8612], ["H", "2i", 0.0793, 0.1821, -0.0077], ["H", "2i", 0.1512, 0.5868, 0.6006], ["H", "2i", 0.1386, 0.2085, 0.7969], ["H", "2i", 0.2105, 0.9666, 0.3713], ["H", "2i", 0.2283, 0.3737, 0.1126], ["H", "2i", 0.2644, 0.668, 0.2897], ["H", "2i", 0.2846, 0.9761, 0.09], ["H", "2i", 0.3481, 0.112, 0.5719], ["H", "2i", 0.3518, 0.5044, 0.3607], ["H", "2i", 0.5048, 0.7641, 0.7702], ["H", "2i", 0.4537, 0.4051, 0.7243], ["H", "2i", 0.4692, 0.3493, 0.9413], ["H", "2i", 0.4542, 0.7986, 0.5128], ["O", "2i", 0.1541, 0.4926, 0.885], ["O", "2i", 0.2258, 0.3052, 0.4952]], "relaxed_in": "r²SCAN+rVV10", "starting_structure": "a measured one from the Crystallography Open Database"}, "values": {"band_gap_eV": 3.16, "gap_type": "indirect", "valence_top_at": "zone-boundary point k = (0.5, −0.5, 0)", "conduction_bottom_at": "zone-boundary point k = (0, 0.5, −0.5)", "least_direct_gap_eV": 3.26, "least_direct_gap_at": "near k = (0.01, 0.38, −0.12)", "band_gap_with_spin_orbit_eV": 3.16}, "ground_state": {"method": "r²SCAN+rVV10", "program": "dft", "energy_above_hull_meV_per_atom": 168, "band_gap_eV": 2.47, "magnetic_order": "none"}, "notes_on_the_results": {"notes": ["Spin–orbit coupling doesn't change the gap in r²SCAN on this structure, and so is taken not to change HSE06's.", "The remaining notes are on the crystal's structure and ground state.", "Its volume ends 9% smaller than in the measured structure from which it began. The calculation leaves out thermal and zero-point expansion."]}, "run_times": {"this_property": ["HSE06 single point with band energies (56 atoms, 24 k-points, bands at 5 k-points): 33 s on 32 vCPUs (Intel Xeon).", "r²SCAN single point, 2 runs (56 atoms): 10 s (24 k-points) and 13 s (105 k-points) on 16 vCPUs.", "r²SCAN single point with band energies, 3 runs (56 atoms, 24 k-points): from 7 s (bands at 15 k-points) to 31 s (bands at 111 k-points) on 16 vCPUs, summing to 50 s.", "r²SCAN+SOC single point with band energies (56 atoms, 24 k-points, with a search for the band edges over many further k-points): 16 s on 16 vCPUs (AMD EPYC).", "Together these used 41 vCPU-minutes.", "Of these, the runs added for a study of the band edges with spin–orbit coupling (methods run: r²SCAN, r²SCAN+SOC) used 24 vCPU-minutes.", "A calculation may also rest on runs that weren't added for it."]}}